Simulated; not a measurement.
{"formula": "NbOBr2Cl", "space_group": "C2", "property": "effective masses", "method": {"name": "r²SCAN+rVV10 without spin–orbit coupling or phonons, as the bare bands' conductivity masses, averaged over each edge's carriers at 300 K", "program": "The DFT code and BoltzTraP2 26.3.1"}, "notes": ["A carrier's mass is the harmonic mean over directions.", "The distance to the next band is the least at one k-point, among the states within 0.1 eV of the edge.", "Coordinates of k are in the reciprocal axes of the conventional cell.", "The remaining notes are on the crystal's structure and ground state.", "The gap of a halide in r²SCAN+rVV10 is typically 25 to 35% too narrow, by our tests."], "caution": "Some of these results are doubtful; see the notes after them.", "structure": {"cell": {"a": 12.923, "b": 3.888, "c": 11.196, "beta": 117.55}, "sites": [["Nb", "4c", 0.1232, 0, 0.1997], ["O", "4c", 0.1126, 0.5435, 0.1837], ["Br", "4c", 0.1095, 0.0598, 0.9517], ["Br", "4c", 0.0993, 0.0513, 0.4024], ["Cl", "4c", 0.1787, 0.5524, 0.7145]], "relaxed_in": "r²SCAN+rVV10", "starting_structure": "a calculated one from the Open Quantum Materials Database"}, "values": {"electron_mass_mₑ": 6.3, "electron_masses_by_direction_mₑ": {"at 3° from the normal to the ab plane": 4.5, "at 3° from a": 7.6, "along b": 8.1}, "electron_density_of_states_mass_mₑ": 7.1, "effective_density_of_conduction_states_at_300_K_per_cm3": 4.8e+20, "conduction_bottom_at": "near k = (1, 0.13, 0)", "distance_to_the_next_conduction_band_eV": 0.1, "hole_mass_mₑ": 2.3, "hole_masses_by_direction_mₑ": {"along b": 0.97, "at 4° from a": 4.8, "at 4° from the normal to the ab plane": 27}, "hole_density_of_states_mass_mₑ": 3.2, "effective_density_of_valence_states_at_300_K_per_cm3": 1.4e+20, "valence_top_at": "zone-boundary point k = (1, 0, 0)", "distance_to_the_next_valence_band_eV": 0.11}, "ground_state": {"method": "r²SCAN+rVV10", "program": "dft", "energy_above_hull_meV_per_atom": 1, "magnetic_order": "none"}, "notes_on_the_results": {"on_the_method": {"known_error": "We have no test on bands as narrow as its electrons', whose masses depend strongly on the functional, and whose real carriers often hop as small polarons, while in our tests the holes' masses of nine semiconductors were 13% off HSE06's."}}, "run_times": {"this_property": ["r²SCAN+rVV10 single point with band energies, 5 runs (10 atoms, 36 k-points): from 8 s (bands at 64 k-points) to 18 s (bands at 320 k-points) on 16 vCPUs, summing to 62 s.", "r²SCAN+rVV10 single point with band energies (10 atoms, 36 k-points, bands at 1 k-point): 10 s on 4 vCPUs (Intel Xeon).", "BoltzTraP2, band interpolation and Boltzmann transport (10 atoms, 9 bands, 565 irreducible k-points): 9 s on 4 vCPUs (AMD EPYC).", "Together these used 18 vCPU-minutes."]}}